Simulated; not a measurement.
{"title": "On LiF(100), SiF₂Cl₂ hands one Cl to one Li atom, and leaves with one of the surface's halogen atoms", "sort": "barrier of a ligand exchange", "process": "A model of a step in thermal atomic layer etching. Materials and reagents are varied systematically, so this pair needn't be a known or workable etch.", "equation": "F* + SiF₂Cl₂ → Cl* + SiF₃Cl", "notation": "A star marks what is bound to the surface. Each gas is the one written molecule, though some would condense or form dimers, as those of Al and Ga do strongly.", "surface": "LiF(100). The reacting atom is one of the top Li atoms, chosen for its low coordination. It starts with 5 F as neighbours, of which no F is terminal. Only paths that hand the ligand to that atom were searched.", "series": [{"series": "On fluorides and fluorinated surfaces, SiF₂Cl₂ hands one Cl to a metal atom, and leaves with one of the surface's halogen atoms", "what_changes": "the surface", "here": "LiF(100)"}, {"series": "On LiF(100), a reagent hands one Cl to one Li atom, and leaves with one of the surface's halogen atoms", "what_changes": "the reagent", "here": "SiF₂Cl₂"}, {"series": "On LiF(100), a compound of Si hands one Cl to one Li atom, and leaves with one of the surface's halogen atoms", "what_changes": "the ligands that stay", "here": "SiF₂Cl₂"}], "method": {"slab": "The slab was cut from the crystal, at r²SCAN+rVV10's lattice, as a stoichiometric and nonpolar one whose ending the learned potential PET-MAD chose. Both its sides were relaxed in r²SCAN+rVV10 before its lowest atoms were held. For this record DFT relaxed all but the 60 held atoms of the slab's 150 (Li₇₅F₇₅), in a periodic cell of 11.58 by 11.58 Å at 118° (1.18 nm²) that is 25 Å high.", "dft": "Plane-wave PAW DFT, with a cutoff of 570 eV (around which the plane waves fade out), the Γ point alone, Gaussian smearing of 0.02 eV and a dipole correction. Each gas is one molecule in a box, at the same cutoff. Structures were converged on r²SCAN+rVV10's own forces, to 0.03 eV/Å unless a doubt says otherwise, by our optimiser, in which a learned potential only chooses the next point. Each energy is then a single point with a search for lower electronic states, magnetic ones included. The values in HSE06-D3(BJ), rev-vdW-DF2, RPBE and ωB97M-V are such single points on r²SCAN+rVV10's structures, and not those methods' own minima or saddles. RPBE has no dispersion term, so can put a state that dispersion binds, as it does a large adsorbed molecule, far too high.", "search": "Paths were searched with the potential PET-MAD (PET-MAD-S 1.6, learned from r²SCAN without spin), with D3(BJ) added. From 32 choices of reacting atoms it relaxed 199 poses with the bonds half made, tried to climb from 32 of them to saddles, and drove the bonds from 20 other starts, and found 25 paths, repeats included. The choices were of these sorts: Si goes to a bridging F of the same Li atom; Si goes to a bridging F that isn't bonded to that Li atom. 5 of the lowest paths were then tried in DFT. The record gives one that runs downhill from the gas if there is one, and otherwise the lowest, preferring those without side reactions. Each saddle has a negative curvature in DFT, and was followed down on both sides. A lower path, or another reaction altogether, may exist. Any barrier between the gas and the path's start wasn't searched for in DFT. Where a path's products lie above its saddle, it was ranked mostly by their energy in the potential. The chosen path began with the reagent's centre already on the anion, so DFT also sought the way there, by drawing that bond apart. The given path starts with the steps that it found. The potential also searched for deeper bound states, from about 30 starts in which the ligand had already passed. By the potential, none was deep enough for its rise to the products to exceed the path's largest.", "zero_point_terms": "They are harmonic, from the vibrations of 9 atoms at and around the reacting bonds, with all the others held. None is given for a value whose free molecule isn't wholly among those atoms.", "warnings": "The optimiser's points go through the program's interface for dynamics, which can warn of a trajectory's energy whenever the search jumps to an unrelated structure. A real change of electronic state at a given structure shows against its single point, and is then listed as a doubt."}, "known_errors": ["This sort missed our check against the temperatures at which chlorosilanes begin to exchange Cl for F on fluoride powders, which tests only an order. Over 14 cases, the path's highest point over the free reagent in r²SCAN+rVV10 put 16 of 22 like pairs (73%) in the measured order, where the mark was 75% and chance gives 50%. No other reagent or sort of surface was tested. Si(CH₃)₄, which doesn't react, lay above SiCl₄ on 5 of the 5 fluorides that have both values, where the mark was 5 of 6. No single step's measured barrier was found.", "A search with twice the effort and another seed led DFT to a highest saddle or a product over 0.1 eV lower in 8 of 28 repeated cases (by up to 1.19 eV), and to another sort of outcome in 3. On bare oxides alone, it found a lower one in 4 of 7. A finer k-mesh changed 14 cases' energies by 0.003 eV on average (0.4% of their mean size), and by at most 0.01.", "Molecules and crystals passed our check of the changes between like cases, against measured or tabulated enthalpies, which include the vibrations that these energies lack. r²SCAN+rVV10's mean errors, with their shares of the enthalpies' mean size, were 0.17 eV (5%) for 19 sublimations of halides, 0.10 eV (9%) for 13 gaseous dimers and adducts, 0.31 eV (33%) for 9 gas reactions that each exchange two to four F for Cl (half of it from InF₃ alone) and 0.33 eV (35%) for 4 reactions that form gaseous acetylacetonates. In the first two groups its values mostly lie above the enthalpies. On r²SCAN+rVV10's structures the four shares were 4, 8, 50 and 52% in HSE06-D3(BJ); 11, 10, 39 and 46% in rev-vdW-DF2; 43, 42, 41 and 53% in RPBE; 4, 5, 35 and 24% in ωB97M-V.", "Energies are electronic ones, extrapolated to no smearing, with no zero-point, thermal or entropy terms and no spin–orbit coupling. They hold for this slab and coverage, and the slab's size wasn't varied for this case."], "doubts": ["Some of these results are doubtful; see the notes after them."], "reacting_bonds": {"site_and_mechanism": "Si goes to a bridging F that isn't bonded to that Li atom", "bonds_to_form": ["Cl154–Li52", "Si151–F121"], "bonds_to_break": ["Si151–Cl154"], "bonds_free_to_break_or_stay": ["F121–Li46", "F121–Li47", "F121–Li48", "F121–Li49", "F121–Li53"]}, "outcome": "Two saddles were found on the path.", "values": [{"quantity": "barrier", "definition": "The energy of saddle 2 less that of the path's start. It's the path's largest rise from a minimum to a later saddle.", "eV": {"r²SCAN+rVV10": 0.76, "HSE06-D3(BJ)": 0.71, "rev-vdW-DF2": 0.88, "RPBE": 1.21, "ωB97M-V": 0.79}, "agreement": "The slab's 4 methods with dispersion span 0.17 eV, or 22% of r²SCAN+rVV10's value.", "zero_point_term_to_add_eV": {"r²SCAN+rVV10": 0.01}}, {"quantity": "saddle's energy from the gas", "definition": "The energy of saddle 2 less that of the reactants apart. It's negative where the saddle lies below the gas's level.", "eV": {"r²SCAN+rVV10": 0.32, "HSE06-D3(BJ)": 0.16, "rev-vdW-DF2": 0.6, "RPBE": 1.44, "ωB97M-V": 0.38}, "agreement": "The slab's 4 methods with dispersion agree on the sign, and span 0.44 eV, or 137% of r²SCAN+rVV10's value. RPBE, without dispersion, has the same sign as r²SCAN+rVV10."}, {"quantity": "reverse barrier", "definition": "The energy of saddle 2 less that of the path's end. It's the largest such rise on the way back from the path's end.", "eV": {"r²SCAN+rVV10": 0.92, "HSE06-D3(BJ)": 0.93, "rev-vdW-DF2": 0.93, "RPBE": 1.21, "ωB97M-V": 0.96}, "agreement": "The slab's 4 methods with dispersion span 0.04 eV, or 4% of r²SCAN+rVV10's value.", "zero_point_term_to_add_eV": {"r²SCAN+rVV10": -0.01}}, {"quantity": "largest rise", "definition": "Each method's own largest rise from one state to a later one, between the reactants and the products, among the states that it calculated. In r²SCAN+rVV10 it's from the path's start to saddle 2.", "eV": {"r²SCAN+rVV10": 0.76, "HSE06-D3(BJ)": 0.71, "rev-vdW-DF2": 0.88, "RPBE": 1.44, "ωB97M-V": 0.79}, "agreement": "The slab's 4 methods with dispersion span 0.17 eV, or 22% of r²SCAN+rVV10's value.", "zero_point_term_to_add_eV": {"r²SCAN+rVV10": 0.01}}, {"quantity": "adsorption energy", "definition": "The energy of the path's start less that of the reactants apart. It's negative where the gas binds, before it reacts. Only places near the reacting sites were searched.", "eV": {"r²SCAN+rVV10": -0.45, "HSE06-D3(BJ)": -0.55, "rev-vdW-DF2": -0.28, "RPBE": 0.24, "ωB97M-V": -0.4}, "agreement": "The slab's 4 methods with dispersion agree on the sign, and span 0.27 eV, or 60% of r²SCAN+rVV10's value. RPBE, without dispersion, has the opposite sign to r²SCAN+rVV10."}, {"quantity": "reaction energy", "definition": "The energy of the products apart less that of the reactants apart. It's negative where the step releases energy. The surface after was relaxed from this path's end, and may not be in its lowest form.", "eV": {"r²SCAN+rVV10": -0.27, "HSE06-D3(BJ)": -0.38, "rev-vdW-DF2": -0.14, "RPBE": -0.02, "ωB97M-V": -0.29}, "agreement": "The slab's 4 methods with dispersion agree on the sign, and span 0.24 eV, or 89% of r²SCAN+rVV10's value."}, {"quantity": "reaction energy before anything leaves", "definition": "The energy of the path's end less that of the reactants apart.", "eV": {"r²SCAN+rVV10": -0.6, "HSE06-D3(BJ)": -0.76, "rev-vdW-DF2": -0.33, "RPBE": 0.24, "ωB97M-V": -0.57}, "agreement": "The slab's 4 methods with dispersion agree on the sign, and span 0.43 eV, or 72% of r²SCAN+rVV10's value. RPBE, without dispersion, has the opposite sign to r²SCAN+rVV10."}, {"quantity": "desorption energy of what leaves", "definition": "The energy of the products apart less that of the path's end. It includes the surface's relaxation afterwards, and no barrier to it was searched for.", "eV": {"r²SCAN+rVV10": 0.33, "HSE06-D3(BJ)": 0.38, "rev-vdW-DF2": 0.19, "RPBE": -0.26, "ωB97M-V": 0.29}, "agreement": "The slab's 4 methods with dispersion agree on the sign, and span 0.19 eV, or 58% of r²SCAN+rVV10's value. RPBE, without dispersion, has the opposite sign to r²SCAN+rVV10."}], "notes": ["Where two minima follow each other on the path, the saddle between them wasn't located. They can differ in conformation or in bonding.", "No rate is given, since the barrier or the vibrations that were calculated don't support one."], "states": {"about": "All of these are r²SCAN+rVV10's, unless a key names another method. An atom's number is its place in the cell, and a bonded neighbour is any atom within about 1.3 times the sum of the covalent radii, which at a saddle can be a mere contact. Energies count from the surface before the step, with any arriving gas far away. An imaginary wavenumber is from DFT's curvature along a direction that the optimiser's model gave, so its size is a lower limit. A slab's gap and edges are those of the whole thin slab at its k-points, surface states and underside included, so they aren't the material's own. Where a molecule has no bound empty level, its LUMO is a state of its box. The dipole is the whole cell's, and is positive where its positive end is on top.", "in_order": [{"state": "the surface before the step", "is": "a minimum", "lengths_Å": {"F121–Li46": 1.99, "F121–Li47": 1.98, "F121–Li48": 2.0, "F121–Li49": 1.99, "F121–Li53": 1.99}, "bonded_neighbours_Å": {"Li46": "F107 1.95, F124 1.98, F130 1.99, F121 1.99, F135 1.99", "Li47": "F106 1.95, F121 1.98, F130 1.99, F132 1.99, F127 1.99", "Li48": "F108 1.99, F109 1.99, F107 1.99, F106 1.99, F76 2.00, F121 2.00", "Li49": "F108 1.95, F127 1.99, F134 1.99, F121 1.99, F126 1.99", "Li52": "F110 1.95, F129 1.99, F124 1.99, F122 1.99, F123 1.99", "Li53": "F109 1.95, F124 1.99, F126 1.99, F121 1.99, F123 1.99", "F121": "Li47 1.98, Li49 1.99, Li46 1.99, Li53 1.99, Li48 2.00"}, "bader_charges_e": {"Li46": 0.92, "Li47": 0.92, "Li48": 0.91, "Li49": 0.92, "Li52": 0.92, "Li53": 0.92, "F121": -0.91}, "gap_eV": {"r²SCAN+rVV10": 7.77, "HSE06-D3(BJ)": 8.75}, "band_edges_from_the_vacuum_eV": {"r²SCAN+rVV10": {"highest_filled": -8.18, "lowest_empty": -0.41}, "HSE06-D3(BJ)": {"highest_filled": -9.27, "lowest_empty": -0.53}}, "dipole_e_Å": -0.02}, {"state": "the arriving gas", "is": "a molecule of SiCl₂F₂", "lengths_Å": {"Si151–Cl154": 2.01}, "bonded_neighbours_Å": {"Si151": "F152 1.57, F153 1.57, Cl155 2.01, Cl154 2.01", "Cl154": "Si151 2.01"}, "bader_charges_e": {"Si151": 3.23, "Cl154": -0.76}, "homo_lumo_gap_eV": {"r²SCAN+rVV10": 8.04, "HSE06-D3(BJ)": 8.62}}, {"state": "the path's start", "is": "a minimum", "energy_eV": -0.45, "lengths_Å": {"Cl154–Li52": 5.71, "Si151–F121": 2.97, "Si151–Cl154": 2.01, "F121–Li46": 2.02, "F121–Li47": 2.0, "F121–Li48": 2.03, "F121–Li49": 2.0, "F121–Li53": 2.02}, "bonded_neighbours_Å": {"Li46": "F135 1.97, F107 1.99, F130 1.99, F124 2.01, F121 2.02, F152 2.21", "Li47": "F106 1.94, F132 1.97, F130 1.99, F127 1.99, F121 2.00", "Li48": "F109 1.98, F107 1.98, F76 1.99, F106 1.99, F108 1.99, F121 2.03", "Li49": "F108 1.94, F134 1.97, F126 1.99, F127 1.99, F121 2.00", "Li52": "F110 1.95, F124 1.98, F129 1.99, F122 1.99, F123 1.99", "Li53": "F123 1.97, F109 1.98, F126 1.99, F124 2.01, F121 2.02, F153 2.20", "F121": "Li49 2.00, Li47 2.00, Li53 2.02, Li46 2.02, Li48 2.03", "Si151": "F152 1.57, F153 1.57, Cl155 2.01, Cl154 2.01", "Cl154": "Si151 2.01"}, "bader_charges_e": {"Li46": 0.92, "Li47": 0.92, "Li48": 0.91, "Li49": 0.91, "Li52": 0.92, "Li53": 0.92, "F121": -0.91, "Si151": 3.24, "Cl154": -0.76, "sum over the atoms from the gas": -0.02}, "gap_eV": {"r²SCAN+rVV10": 7.19, "HSE06-D3(BJ)": 8.23}, "dipole_e_Å": 0.08, "other_bonds_since_the_reactants": "Li46–F152 and Li53–F153 formed"}, {"state": "saddle 1", "is": "a saddle", "energy_eV": -0.29, "lengths_Å": {"Cl154–Li52": 5.6, "Si151–F121": 2.16, "Si151–Cl154": 2.06, "F121–Li46": 2.12, "F121–Li47": 2.12, "F121–Li48": 2.5, "F121–Li49": 2.11, "F121–Li53": 2.11}, "angles_deg": {"Si151–Cl154–Li52": 54, "Cl154–Si151–F121": 175, "Li46–F121–Si151": 91, "Li47–F121–Si151": 111, "Li48–F121–Si151": 166, "Li49–F121–Si151": 111, "Li53–F121–Si151": 91}, "imaginary_wavenumber_per_cm": 135, "bonded_neighbours_Å": {"Li46": "F135 1.91, F130 1.99, F107 1.99, F124 2.02, F152 2.03, F121 2.12", "Li47": "F132 1.93, F106 1.97, F130 1.99, F127 1.99, F121 2.12", "Li48": "F76 1.92, F109 1.95, F107 1.95, F106 1.96, F108 1.96, F121 2.50", "Li49": "F134 1.93, F108 1.97, F127 1.99, F126 1.99, F121 2.11", "Li52": "F110 1.96, F124 1.98, F122 1.98, F129 1.98, F123 2.00", "Li53": "F123 1.91, F109 1.99, F126 1.99, F124 2.02, F153 2.03, F121 2.11", "F121": "Li53 2.11, Li49 2.11, Li47 2.12, Li46 2.12, Li48 2.50, Si151 2.16", "Si151": "F153 1.59, F152 1.59, F121 2.16, Cl155 2.03, Cl154 2.06", "Cl154": "Si151 2.06"}, "bader_charges_e": {"Li46": 0.91, "Li47": 0.92, "Li48": 0.91, "Li49": 0.92, "Li52": 0.92, "Li53": 0.91, "F121": -0.89, "Si151": 3.24, "Cl154": -0.77}, "gap_eV": {"r²SCAN+rVV10": 6.93, "HSE06-D3(BJ)": 7.51}, "dipole_e_Å": -0.51, "other_bonds_since_the_reactants": "Li46–F152 and Li53–F153 formed"}, {"state": "intermediate 1", "is": "a minimum", "energy_eV": -0.3, "lengths_Å": {"Cl154–Li52": 5.56, "Si151–F121": 1.91, "Si151–Cl154": 2.09, "F121–Li46": 2.18, "F121–Li47": 2.19, "F121–Li48": 2.68, "F121–Li49": 2.18, "F121–Li53": 2.18}, "other_bonds_since_the_reactants": "Li46–F152 and Li53–F153 formed"}, {"state": "saddle 2", "is": "a saddle", "energy_eV": 0.32, "lengths_Å": {"Cl154–Li52": 2.58, "Si151–F121": 1.73, "Si151–Cl154": 2.33, "F121–Li46": 3.0, "F121–Li47": 2.15, "F121–Li48": 3.55, "F121–Li49": 2.15, "F121–Li53": 3.0}, "angles_deg": {"Si151–Cl154–Li52": 108, "Cl154–Si151–F121": 162, "Li46–F121–Si151": 64, "Li47–F121–Si151": 129, "Li48–F121–Si151": 101, "Li49–F121–Si151": 129, "Li53–F121–Si151": 64}, "imaginary_wavenumber_per_cm": 43, "bonded_neighbours_Å": {"Li46": "F135 1.80, F130 1.82, F124 1.84, F152 1.89, F107 2.06, Si151 2.72", "Li47": "F132 1.89, F127 1.98, F130 2.02, F121 2.15, F106 2.15", "Li48": "F76 1.90, F108 1.96, F106 1.96, F109 1.97, F107 1.97", "Li49": "F134 1.89, F127 1.98, F126 2.03, F108 2.14, F121 2.15", "Li52": "F129 1.87, F122 2.00, F123 2.02, F110 2.17, Cl154 2.58", "Li53": "F123 1.80, F126 1.82, F124 1.84, F153 1.89, F109 2.06, Si151 2.72", "F121": "Si151 1.73, Li47 2.15, Li49 2.15", "Si151": "F153 1.65, F152 1.65, F121 1.73, F124 1.84, Cl155 2.08, Cl154 2.33, Li46 2.72, Li53 2.72", "Cl154": "Si151 2.33, Li52 2.58, Li74 2.59"}, "bader_charges_e": {"Li46": 0.9, "Li47": 0.92, "Li48": 0.91, "Li49": 0.92, "Li52": 0.92, "Li53": 0.9, "F121": -0.89, "Si151": 3.28, "Cl154": -0.81}, "gap_eV": {"r²SCAN+rVV10": 5.48, "HSE06-D3(BJ)": 6.04}, "dipole_e_Å": -1.19, "other_bonds_since_the_reactants": "Li46–F152, Li53–F153, Li74–Cl154 and F124–Si151 formed, and Li51–F124, Li52–F124 and Li74–F124 parted"}, {"state": "intermediate 2", "is": "a minimum", "energy_eV": -0.37, "lengths_Å": {"Cl154–Li52": 2.29, "Si151–F121": 1.59, "Si151–Cl154": 3.35, "F121–Li46": 4.11, "F121–Li47": 2.85, "F121–Li48": 4.76, "F121–Li49": 2.8, "F121–Li53": 4.07}, "other_bonds_since_the_reactants": "Li46–F152, Li46–Cl154, Li47–F124, Li49–F124, Li51–Cl154, Li53–F153, Li53–Cl154, Li74–Cl154 and 1 more formed, and Li51–F124, Li52–F124 and Li74–F124 parted"}, {"state": "the path's end", "is": "a minimum", "energy_eV": -0.6, "lengths_Å": {"Cl154–Li52": 2.35, "Si151–F121": 1.57, "Si151–Cl154": 3.9, "F121–Li46": 4.56, "F121–Li47": 3.47, "F121–Li48": 4.6, "F121–Li49": 2.22, "F121–Li53": 3.64}, "bonded_neighbours_Å": {"Li46": "F130 1.87, F107 2.00, F135 2.03, F124 2.08, Cl154 2.36", "Li47": "F106 1.96, F132 1.96, F124 1.97, F127 1.98, F130 2.01", "Li48": "F124 1.98, F109 1.98, F108 1.98, F106 1.99, F107 1.99, F76 2.03", "Li49": "F134 1.95, F124 1.97, F127 1.98, F108 1.99, F126 2.04, F121 2.22", "Li52": "F129 1.87, F110 1.99, F122 2.04, F123 2.05, Cl154 2.35", "Li53": "F126 1.88, F123 2.00, F109 2.01, F124 2.06, Cl154 2.40", "F121": "Si151 1.57, Li49 2.22", "Si151": "F153 1.56, F152 1.56, F121 1.57, Cl155 2.00", "Cl154": "Li74 2.34, Li52 2.35, Li46 2.36, Li53 2.40"}, "bader_charges_e": {"Li46": 0.91, "Li47": 0.92, "Li48": 0.91, "Li49": 0.91, "Li52": 0.91, "Li53": 0.91, "F121": -0.87, "Si151": 3.32, "Cl154": -0.87}, "gap_eV": {"r²SCAN+rVV10": 6.48, "HSE06-D3(BJ)": 7.05}, "dipole_e_Å": -0.14, "other_bonds_since_the_reactants": "Li46–Cl154, Li47–F124, Li48–F124, Li49–F124, Li53–Cl154 and Li74–Cl154 formed, and Li51–F124, Li52–F124 and Li74–F124 parted"}, {"state": "the surface after the step", "is": "a minimum", "lengths_Å": {"Cl154–Li52": 2.37}, "bonded_neighbours_Å": {"Li46": "F130 1.87, F107 2.00, F135 2.04, F124 2.04, Cl154 2.37", "Li47": "F124 1.95, F106 1.96, F132 1.96, F127 1.98, F130 2.01", "Li48": "F124 1.94, F109 1.99, F107 1.99, F106 1.99, F108 1.99, F76 2.02", "Li49": "F124 1.95, F108 1.96, F134 1.97, F127 1.97, F126 2.02", "Li52": "F129 1.88, F110 2.00, F122 2.04, F123 2.04, Cl154 2.37", "Li53": "F126 1.88, F109 2.00, F123 2.03, F124 2.04, Cl154 2.37", "Cl154": "Li46 2.37, Li52 2.37, Li74 2.37, Li53 2.37"}, "bader_charges_e": {"Li46": 0.91, "Li47": 0.91, "Li48": 0.91, "Li49": 0.92, "Li52": 0.91, "Li53": 0.91, "Cl154": -0.89}, "gap_eV": {"r²SCAN+rVV10": 6.59, "HSE06-D3(BJ)": 7.14}, "band_edges_from_the_vacuum_eV": {"r²SCAN+rVV10": {"highest_filled": -7.44, "lowest_empty": -0.85}, "HSE06-D3(BJ)": {"highest_filled": -8.1, "lowest_empty": -0.96}}, "dipole_e_Å": -0.3, "other_bonds_since_the_reactants": "Li46–Cl154, Li47–F124, Li48–F124, Li49–F124, Li53–Cl154 and Li74–Cl154 formed, and Li51–F124, Li52–F124 and Li74–F124 parted"}, {"state": "the leaving gas", "is": "a molecule of SiClF₃", "lengths_Å": {"Si151–F121": 1.56}, "bonded_neighbours_Å": {"F121": "Si151 1.56", "Si151": "F153 1.56, F152 1.56, F121 1.56, Cl155 2.00"}, "bader_charges_e": {"F121": -0.85, "Si151": 3.32}, "homo_lumo_gap_eV": {"r²SCAN+rVV10": 8.65, "HSE06-D3(BJ)": 9.19}}]}, "structures": {"about": "Positions in Å of the reacting groups and the atoms that hold them, with the vacuum along +z. The minima and saddles are r²SCAN+rVV10's. The slab is periodic in its plane, so two bonded atoms may be printed a cell apart.", "the path's start": "Li46 9.23 3.77 13.97; Li47 9.89 1.02 13.93; Li48 8.17 2.05 11.99; Li49 7.15 0.33 13.92; Li52 5.79 5.79 13.93; Li53 6.44 3.07 13.97; Li74 8.52 6.48 13.93; F76 8.18 2.05 10.00; F106 9.88 1.02 11.98; F107 9.20 3.75 11.99; F108 7.16 0.34 11.98; F109 6.47 3.07 11.99; F110 5.79 5.79 11.98; F121 8.18 2.04 14.03; F122 6.81 7.50 13.99; F123 4.76 4.09 13.98; F124 7.49 4.78 13.99; F126 5.44 1.35 13.98; F127 8.86 -0.69 13.99; F129 4.09 6.81 13.99; F130 10.91 2.72 13.98; F132 11.58 0.00 13.99; F134 6.14 -1.36 13.99; F135 10.23 5.46 13.98; Si151 7.99 2.77 16.90; F152 9.11 3.60 16.17; F153 6.62 2.98 16.17; Cl154 7.81 3.51 18.76; Cl155 8.47 0.82 16.96", "saddle 1": "Li46 9.27 3.83 14.00; Li47 9.93 0.98 13.98; Li48 8.17 2.05 11.90; Li49 7.13 0.28 13.98; Li52 5.79 5.80 13.93; Li53 6.37 3.10 14.00; Li74 8.52 6.48 13.94; F76 8.18 2.05 9.99; F106 9.85 1.04 12.01; F107 9.19 3.72 12.01; F108 7.17 0.37 12.01; F109 6.50 3.05 12.01; F110 5.79 5.79 11.97; F121 8.17 2.07 14.40; F122 6.81 7.50 13.98; F123 4.74 4.10 13.96; F124 7.49 4.79 13.97; F126 5.44 1.34 13.96; F127 8.86 -0.69 13.94; F129 4.09 6.82 13.98; F130 10.92 2.71 13.96; F132 11.59 -0.01 13.99; F134 6.13 -1.38 13.99; F135 10.24 5.47 13.96; Si151 8.04 2.58 16.50; F152 9.18 3.57 16.01; F153 6.57 2.92 16.01; Cl154 7.88 3.22 18.45; Cl155 8.52 0.62 16.75", "saddle 2": "Li46 9.61 3.86 14.00; Li47 9.97 0.94 14.18; Li48 8.17 2.08 11.88; Li49 7.11 0.22 14.17; Li52 5.67 5.89 14.20; Li53 6.06 2.97 14.00; Li74 8.59 6.62 14.19; F76 8.18 2.05 9.98; F106 9.83 1.05 12.03; F107 9.21 3.75 11.98; F108 7.18 0.39 12.04; F109 6.46 3.06 11.98; F110 5.83 5.76 12.04; F121 8.30 1.54 15.39; F122 6.81 7.51 13.97; F123 4.70 4.14 13.94; F124 7.82 3.49 14.19; F126 5.39 1.28 13.90; F127 8.86 -0.69 13.99; F129 4.07 6.84 14.00; F130 10.98 2.67 13.89; F132 11.59 -0.02 14.00; F134 6.14 -1.39 14.01; F135 10.28 5.53 13.94; Si151 7.91 3.12 15.99; F152 9.49 3.59 15.86; F153 6.30 2.79 15.86; Cl154 7.35 5.38 16.10; Cl155 8.01 2.72 18.03", "the path's end": "Li46 9.33 3.69 14.03; Li47 9.88 1.00 13.93; Li48 8.17 2.04 12.04; Li49 7.17 0.27 13.96; Li52 5.68 5.88 14.01; Li53 6.36 2.95 14.04; Li74 8.60 6.61 14.00; F76 8.17 2.05 10.01; F106 9.88 1.03 11.97; F107 9.17 3.76 12.04; F108 7.15 0.34 11.98; F109 6.49 3.09 12.04; F110 5.82 5.78 12.03; F121 7.36 0.18 16.17; F122 6.80 7.58 13.95; F123 4.70 4.07 13.96; F124 8.17 1.97 14.01; F126 5.42 1.32 13.99; F127 8.88 -0.71 13.95; F129 4.07 6.82 13.98; F130 10.92 2.71 13.99; F132 11.58 0.02 13.97; F134 6.14 -1.39 13.96; F135 10.30 5.47 13.95; Si151 7.51 1.47 17.04; F152 8.92 2.10 16.78; F153 6.36 2.45 16.64; Cl154 7.51 4.81 15.02; Cl155 7.34 0.99 18.98"}, "notes_on_the_results": {"doubts": ["DFT also converged a saddle 0.60 eV lower, on a proposed path that it didn't follow. That may belong to only a part of the step or lead to a poorer product, or the barrier may be that much lower."]}, "run_times": ["search for a molecule's low forms with the learned potential OrbMol-v2, 2 runs (5 atoms): 11 to 13 s each on 8 vCPUs (AMD EPYC).", "search for the step's paths with the learned potential PET-MAD and D3(BJ) (155 atoms): 4,690 s on 16 vCPUs (Intel Xeon).", "r²SCAN+rVV10 relaxation, with the learned potential PET-MAD choosing the steps, 7 runs (150 to 155 atoms): 24 to 186 s each on 16 vCPUs (AMD EPYC, Intel Xeon).", "r²SCAN+rVV10 single point, with a search for lower electronic states, 13 runs (150 to 155 atoms): 33 to 109 s each on 16 vCPUs (AMD EPYC, Intel Xeon, Intel Xeon 6975P-C).", "r²SCAN+rVV10 relaxation of a molecule in the DFT code, with the learned potential PET-MAD choosing the steps, 3 runs (5 atoms): 18 to 26 s each on 8 vCPUs (AMD EPYC, Intel Xeon).", "r²SCAN+rVV10 single point of a molecule in the DFT code, with a search for lower electronic states, 5 runs (5 atoms): 22 to 66 s each on 8 vCPUs (AMD EPYC, AMD EPYC 9755, Intel Xeon).", "r²SCAN+rVV10 search for saddles and their ends in the DFT code, with the learned potential PET-MAD choosing the steps, 3 runs (155 atoms): 278 to 1,000 s each on 16 vCPUs (AMD EPYC, Intel Xeon).", "rev-vdW-DF2 single point of a molecule in the DFT code, with a search for lower electronic states, 4 runs (5 atoms): 20 to 35 s each on 8 vCPUs (AMD EPYC, Intel Xeon).", "RPBE single point of a molecule in the DFT code, with a search for lower electronic states, 4 runs (5 atoms): 12 to 17 s each on 8 vCPUs (AMD EPYC).", "HSE06-D3(BJ) single point of a molecule in the DFT code, with a search for lower electronic states, 4 runs (5 atoms): 28 to 48 s each on 8 vCPUs (AMD EPYC, AMD EPYC 9755, Intel Xeon).", "ωB97M-V single point of a molecule in the DFT code, with a search for lower electronic states, 4 runs (5 atoms): 39 to 103 s each on 8 vCPUs (AMD EPYC, Intel Xeon).", "rev-vdW-DF2 single point, with a search for lower electronic states, 3 runs (150 atoms): 28 to 60 s each on 16 vCPUs (AMD EPYC).", "RPBE single point, with a search for lower electronic states, 3 runs (150 atoms): 17 to 54 s each on 16 vCPUs (AMD EPYC, Intel Xeon).", "HSE06-D3(BJ) single point, with a search for lower electronic states (150 atoms): 15 s on one H100.", "ωB97M-V single point, with a search for lower electronic states (150 atoms): 19 s on one H100.", "rev-vdW-DF2 single points on 5 structures in the DFT code, with a search for lower electronic states (155 atoms): 201 s on 16 vCPUs (AMD EPYC).", "RPBE single points on 5 structures in the DFT code, with a search for lower electronic states (155 atoms): 305 s on 16 vCPUs (Intel Xeon 6975P-C).", "HSE06-D3(BJ) single points on 5 structures in the DFT code, with a search for lower electronic states (155 atoms): 109 s on one H100.", "ωB97M-V single points on 5 structures in the DFT code, with a search for lower electronic states (155 atoms): 183 s on one H100.", "r²SCAN+rVV10 force constants by finite differences in the DFT code, 6 runs (150 to 155 atoms): 360 to 645 s each on 16 vCPUs (AMD EPYC, Intel Xeon).", "r²SCAN+rVV10 force constants by finite differences in the DFT code, 2 runs (5 atoms): 41 to 68 s each on 8 vCPUs (AMD EPYC, AMD EPYC 9755).", "search for bound states with the learned potential PET-MAD and D3(BJ) (155 atoms): 252 s on 16 vCPUs (Intel Xeon).", "HSE06-D3(BJ) single point, with a search for lower electronic states (150 atoms): 21 s on one H200.", "ωB97M-V single point, with a search for lower electronic states (150 atoms): 25 s on one H200.", "search for low forms with the learned potential PET-MAD and D3(BJ) (150 atoms): 1,852 s on 16 vCPUs (AMD EPYC).", "HSE06-D3(BJ) single point, with a search for lower electronic states (150 atoms): 218 s on 16 vCPUs (AMD EPYC).", "ωB97M-V single point, with a search for lower electronic states (150 atoms): 741 s on 16 vCPUs (AMD EPYC).", "r²SCAN+rVV10 relaxation of a molecule in the DFT code, with the learned potential OrbMol-v2 choosing the steps, 2 runs (5 atoms): 27 to 32 s each on 16 vCPUs (AMD EPYC)."]}